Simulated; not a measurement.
{"formula": "ZnCoCr4O8", "space_group": "F-43m", "property": "refractive index and optical absorption", "method": {"name": "r²SCAN+U by independent particles, moved to HSE06's gap, without excitons, local fields, phonons or spin–orbit coupling", "program": "dft", "known_error": "We have no test on magnets, and in our tests on 54 other crystals with direct gaps over 1.2 eV, it missed the refractive index measured below the gap by 3% on average."}, "notes": ["In a magnet one shift for all transitions is crude, and those within an ion's own shell, which colour many such crystals, are missing. Its magnetic order, with its orbitals, has less symmetry than the given structure, and so adds to any difference between polarisations. Domains, or warmth, would average that part out.", "The onsets share the error of HSE06's gap. In our tests on 44 magnetic insulators of 3d metals, HSE06 missed the measured gap, mostly an edge of absorption, by 0.7 eV on average, and was usually too wide.", "The remaining notes are on the crystal's structure and ground state.", "In our tests on oxides, the gap in r²SCAN with a U missed measured ones by 0.5 eV on average, and was about as often too wide as too narrow.", "r²SCAN+U can choose the wrong magnetic order, or give one to a crystal that really has none."], "caution": "Some of these results are doubtful; see the notes after them.", "structure": {"cell": {"a": 8.339}, "sites": [["Zn", "4a", 0, 0, 0], ["Co", "4c", 0.25, 0.25, 0.25], ["Cr", "16e", 0.625, 0.625, 0.625], ["O", "16e", 0.3867, 0.3867, 0.3867], ["O", "16e", 0.8639, 0.8639, 0.8639]], "relaxed_in": "r²SCAN+U (U = 2.3 eV on Co and 1 eV on Cr)", "starting_structure": "a calculated one from the Materials Project"}, "values": {"refractive_index_at_long_wavelengths": 2.09, "electronic_permittivity": 4.38, "refractive_index_at_589_nm": 2.15, "abbe_number": 29, "onset_of_direct_absorption_at_1_per_μm_eV": 4.41, "onset_above_band_gap_eV": 0.15, "onset_of_direct_absorption_at_10_per_μm_eV": 4.75, "direct_absorption_at_589_nm_per_μm": 0, "efficiency_of_an_ideal_solar_cell_0.5_μm_thick_by_direct_absorption_percent": 0.0}, "ground_state": {"method": "r²SCAN+U", "program": "dft", "energy_above_hull_meV_per_atom": 1, "magnetic_order": "antiferromagnetic", "kind_of_order_is_decided_in_this_method": false}, "notes_on_the_results": {"notes": ["Every transition is moved up by 1.38 eV, which makes the least direct gap 4.32 eV, as in HSE06. The band gap in HSE06 is 4.26 eV, and without phonons nothing is absorbed between the two.", "The transition across r²SCAN+U's least direct gap is weak: its Kane energy 2|p|²/m is 0.04 eV, as a mean over polarisations. The first transition at that point whose mean Kane energy is 1 eV or more lies 2.52 eV higher.", "The polarisations' onsets lie close together: their spread, from where one reaches 1 per μm to where all do, is 0.06 eV.", "Up to 11 eV, the mean ε₂, smoothed, has a peak of 6.7 at 7.9 eV.", "The order of its spins splits polarisations that the given structure makes alike, so the spread of the onsets is unsure, and the birefringence may owe something to that order.", "The remaining notes are on the crystal's structure and ground state.", "The magnetic order is undecided, since the lowest states are too close to rank with confidence.", "The gap depends on the order: in r²SCAN+U and on the same k-points, another state, with a net moment of 3.0 μB per formula unit, has a gap that is 0.35 eV narrower.", "In its magnetic order, a distortion strains the crystal by up to 0.5% and shifts atoms by up to 0.02 Å, which is averaged out in the structure that is given."]}, "run_times": {"this_property": ["HSE06 single point with band energies (28 atoms, 24 k-points, bands at 4 k-points, spin-polarised): 1.9 min on 16 vCPUs (AMD EPYC).", "r²SCAN+U single point with independent-particle optics, 2 runs (28 atoms, 256 k-points, spin-polarised): 4.9 min (1 k-point for the optics, 91 empty bands) and 33 min (120 empty bands) on 16 vCPUs (AMD EPYC).", "Together these used 11 vCPU-hours."]}}